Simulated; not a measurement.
{"formula": "Ba3Ga2Ge4O14", "space_group": "P321", "property": "Seebeck coefficient against doping and temperature", "of": {"carriers": "holes"}, "method": {"name": "Boltzmann equation at a constant relaxation time, on r²SCAN's bands with spin–orbit coupling", "program": "The DFT code and BoltzTraP2 26.3.1", "known_error": "In our only tests with gaps over 1 eV in r²SCAN, on three oxides and TiCoSb, whose gaps reach 2.2 eV, it fell short of all 14 measured coefficients, typically by a third."}, "notes": ["BoltzTraP2 interpolated the bands from 51 k-points that symmetry leaves distinct, and misses further points near the edges by about 2 meV.", "Each mass is that of one parabolic band with as many holes and the same conductivity or Seebeck coefficient.", "The values without an axis are for grains of all orientations side by side.", "While one sign of carrier conducts, the coefficient depends on how the relaxation time changes with energy, and not on its length. The second set of values has scattering in proportion to the density of states, which in doped crystals missed measurements by more, nearly always falling short, and sometimes had the wrong sign.", "Doping only moves the Fermi level in the static crystal's bands, which is crude at 10²¹ per cm³. Phonon drag and polarons are left out, and whether the crystal can be so doped or so heated isn't calculated.", "The remaining notes are on the crystal's structure and ground state.", "The gap in r²SCAN is typically 20 to 30% too narrow, by our tests."], "caution": "Some of these results are doubtful; see the notes after them.", "values": {"net_doping_per_cm3": [1e+18, 1e+19, 1e+20, 1e+21], "seebeck_coefficient_microvolt_per_K": {"300 K": [744, 546, 349, 162], "600 K": [809, 611, 412, 215], "900 K": [832, 633, 435, 234]}, "seebeck_coefficient_with_scattering_by_density_of_states_microvolt_per_K": {"300 K": [672, 475, 283, 135], "600 K": [806, 608, 412, 228], "900 K": [850, 651, 453, 258]}, "seebeck_coefficient_by_axis_microvolt_per_K": {"a": {"300 K": [737, 538, 342, 162], "600 K": [817, 618, 420, 225], "900 K": [840, 642, 443, 244]}, "c": {"300 K": [764, 566, 368, 164], "600 K": [786, 588, 389, 184], "900 K": [800, 601, 402, 199]}}, "conductivity_over_relaxation_time_1e18_per_ohm_m_s": {"300 K": [0.0039, 0.039, 0.38, 3.4], "600 K": [0.003, 0.03, 0.3, 2.9], "900 K": [0.0027, 0.027, 0.27, 2.6]}, "conductivity_over_relaxation_time_by_axis_1e18_per_ohm_m_s": {"a": {"300 K": [0.0043, 0.043, 0.42, 3.6], "600 K": [0.0034, 0.034, 0.34, 3.3], "900 K": [0.0031, 0.031, 0.31, 3.1]}, "c": {"300 K": [0.003, 0.03, 0.3, 2.9], "600 K": [0.0023, 0.023, 0.23, 2.1], "900 K": [0.0018, 0.017, 0.17, 1.6]}}, "fermi_level_below_the_valence_band_top_eV": {"300 K": [-0.16, -0.1, -0.04, 0.03], "600 K": [-0.38, -0.26, -0.14, -0.01], "900 K": [-0.61, -0.43, -0.25, -0.06]}, "conductivity_mass_in_electron_masses": {"300 K": [7.3, 7.3, 7.4, 8.3], "600 K": [9.3, 9.3, 9.3, 9.8], "900 K": [11, 11, 11, 11]}, "seebeck_mass_in_electron_masses": {"300 K": [6.9, 7.0, 7.0, 6.9], "600 K": [5.8, 5.8, 5.7, 5.5], "900 K": [4.6, 4.6, 4.5, 4.3]}, "highest_power_factor_over_relaxation_time_1e10_W_per_m_K2_s": {"300 K": 9.0, "600 K": 13, "900 K": 14}, "doping_at_that_power_factor_per_cm3": {"300 K": 9e+20, "600 K": 1e+21, "900 K": 1e+21}, "seebeck_coefficient_at_that_power_factor_microvolt_per_K": {"300 K": 171, "600 K": 215, "900 K": 234}, "gap_of_these_bands_eV": 3.17}, "structure": {"cell": {"a": 8.617, "c": 5.009}, "sites": [["Ba", "3e", 0.4278, 0, 0], ["Ga", "2d", "1/3", "2/3", 0.5015], ["Ge", "1a", 0, 0, 0], ["Ge", "3f", 0.7559, 0, 0.5], ["O", "2d", "1/3", "2/3", 0.8537], ["O", "6g", 0.0975, 0.2042, 0.7706], ["O", "6g", 0.1649, 0.7177, 0.3532]], "relaxed_in": "r²SCAN", "starting_structure": "a calculated one from the Open Quantum Materials Database"}, "ground_state": {"method": "r²SCAN", "program": "dft", "energy_above_hull_meV_per_atom": 14, "magnetic_order": "none"}, "notes_on_the_results": {"notes": ["The holes are so heavy that they may hop rather than move in bands, which the calculation assumes.", "The bands have a gap of 3.17 eV, against a gap of 3.18 eV without spin–orbit coupling.", "Within 0.3 eV of their top, the valence bands have maxima at A (one valley) and at A (one valley, 0.03 eV lower). Valleys with a barrier of under 15 meV between them count as one.", "The highest power factor is sought among the dopings of 10¹⁷ to 10²¹ per cm³ that give the coefficient the carriers' own sign, and leave the Fermi level within 0.5 eV of the gap. At 600 and 900 K it is still rising at one of those limits."]}, "run_times": {"this_property": ["r²SCAN+SOC single point with band energies, 3 runs (23 atoms, 36 k-points): from 21 s (bands at 27 k-points) to 32 s (bands at 48 k-points) on 16 vCPUs, summing to 82 s.", "BoltzTraP2, band interpolation and Boltzmann transport (23 atoms, 18 bands, 51 irreducible k-points): 5 s on 4 vCPUs (Intel Xeon).", "BoltzTraP2, band interpolation and search for valleys (23 atoms, 18 bands, 51 irreducible k-points): 2 s on 4 vCPUs (Intel Xeon).", "Together these used 22 vCPU-minutes."]}}